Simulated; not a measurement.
{"formula": "K3ZnH5", "space_group": "I4/mcm", "property": "Seebeck coefficient against doping and temperature", "of": {"carriers": "electrons"}, "method": {"name": "Boltzmann equation at a constant relaxation time, on HSE06's bands with spin–orbit coupling, as our own script fitted them to its levels and r²SCAN's", "program": "The DFT code and BoltzTraP2 26.3.1", "known_error": "In our only tests with gaps over 1 eV in r²SCAN, on three oxides and TiCoSb, whose gaps reach 2.2 eV, it fell short of all 14 measured coefficients, typically by a third."}, "notes": ["BoltzTraP2 interpolated the bands from 106 k-points that symmetry leaves distinct, and misses further points near the edges by about 2 meV.", "Each mass is that of one parabolic band with as many electrons and the same conductivity or Seebeck coefficient.", "The values without an axis are for grains of all orientations side by side.", "While one sign of carrier conducts, the coefficient depends on how the relaxation time changes with energy, and not on its length. The second set of values has scattering in proportion to the density of states, which in doped crystals missed measurements by more, nearly always falling short, and sometimes had the wrong sign.", "The highest power factor is sought among the dopings of 10¹⁷ to 10²¹ per cm³ that give the coefficient the carriers' own sign, and leave the Fermi level within 0.5 eV of the gap.", "Doping only moves the Fermi level in the static crystal's bands, which is crude at 10²¹ per cm³. Phonon drag and polarons are left out, and whether the crystal can be so doped or so heated isn't calculated.", "The remaining notes are on the crystal's structure and ground state.", "The gap in r²SCAN is typically 20 to 30% too narrow, by our tests."], "values": {"net_doping_per_cm3": [1e+18, 1e+19, 1e+20, 1e+21], "seebeck_coefficient_microvolt_per_K": {"300 K": [-566, -369, -180, -52], "600 K": [-652, -454, -260, -96], "900 K": [-704, -506, -309, -131]}, "seebeck_coefficient_with_scattering_by_density_of_states_microvolt_per_K": {"300 K": [-526, -330, -154, -30], "600 K": [-615, -417, -224, -62], "900 K": [-660, -462, -266, -88]}, "seebeck_coefficient_by_axis_microvolt_per_K": {"a": {"300 K": [-561, -364, -178, -57], "600 K": [-657, -459, -266, -104], "900 K": [-712, -514, -318, -139]}, "c": {"300 K": [-572, -374, -182, -46], "600 K": [-648, -450, -254, -88], "900 K": [-695, -497, -300, -121]}}, "conductivity_over_relaxation_time_1e18_per_ohm_m_s": {"300 K": [0.036, 0.36, 3.5, 35], "600 K": [0.035, 0.35, 3.5, 35], "900 K": [0.034, 0.34, 3.4, 34]}, "conductivity_over_relaxation_time_by_axis_1e18_per_ohm_m_s": {"a": {"300 K": [0.027, 0.27, 2.5, 27], "600 K": [0.026, 0.26, 2.6, 28], "900 K": [0.026, 0.26, 2.6, 28]}, "c": {"300 K": [0.055, 0.55, 5.4, 49], "600 K": [0.053, 0.53, 5.2, 48], "900 K": [0.05, 0.5, 5.0, 46]}}, "fermi_level_above_the_conduction_band_bottom_eV": {"300 K": [-0.11, -0.05, 0.02, 0.21], "600 K": [-0.27, -0.15, -0.02, 0.2], "900 K": [-0.45, -0.27, -0.08, 0.18]}, "conductivity_mass_in_electron_masses": {"300 K": [0.78, 0.78, 0.8, 0.81], "600 K": [0.81, 0.81, 0.81, 0.81], "900 K": [0.82, 0.82, 0.82, 0.83]}, "seebeck_mass_in_electron_masses": {"300 K": [1.8, 1.8, 1.7, 1.7], "600 K": [1.7, 1.7, 1.7, 1.7], "900 K": [1.7, 1.7, 1.7, 1.7]}, "highest_power_factor_over_relaxation_time_1e10_W_per_m_K2_s": {"300 K": 12, "600 K": 33, "900 K": 58}, "doping_at_that_power_factor_per_cm3": {"300 K": 2e+20, "600 K": 6e+20, "900 K": 9e+20}, "seebeck_coefficient_at_that_power_factor_microvolt_per_K": {"300 K": -146, "600 K": -123, "900 K": -141}, "gap_of_these_bands_eV": 4.81}, "structure": {"cell": {"a": 7.462, "c": 11.124}, "sites": [["K", "4a", 0, 0, 0.25], ["K", "8h", 0.179, 0.679, 0], ["Zn", "4b", 0, 0.5, 0.25], ["H", "4c", 0, 0, 0], ["H", "16l", 0.125, 0.625, 0.3379]], "relaxed_in": "r²SCAN", "starting_structure": "a measured one, of the deuterated compound, from the Crystallography Open Database"}, "ground_state": {"method": "r²SCAN", "program": "dft", "energy_above_hull_meV_per_atom": 0, "magnetic_order": "none"}, "notes_on_the_results": {"notes": ["The bands are r²SCAN's, corrected by a fit to HSE06's own levels at 57 k-points. Near the edges the fit misses a point that is left out of it by about 7 meV, on average.", "The bands have a gap of 4.81 eV, against a gap of 4.18 eV in r²SCAN with spin–orbit coupling.", "Within 0.3 eV of their bottom, the conduction bands have minima at a point near k = (0.24, 0, 0.01) (4 valleys), at Γ (one valley, 0.15 eV higher) and at Γ (one valley, 0.18 eV higher). Here k is in the reciprocal axes of the conventional cell. Valleys with a barrier of under 15 meV between them count as one."]}, "run_times": {"this_property": ["r²SCAN+SOC single point with band energies, 5 runs (18 atoms, 3×3×3 k-mesh): from 8 s (bands at 5 k-points) to 35 s (bands at 58 k-points) on 16 vCPUs (Intel Xeon), summing to 81 s.", "Gaussian-process model of a hybrid's correction to the bands, 4 runs: 1 to 2 s each on 4 vCPUs, summing to 7 s.", "HSE06+SOC single point with band energies, 3 runs (18 atoms, 16 k-points, light settings): from 99 s (bands at 16 k-points) to 2.5 min (bands at 20 k-points) on 16 vCPUs (Intel Xeon), summing to 6.4 min.", "BoltzTraP2, band interpolation and Boltzmann transport (18 atoms, 11 bands, 106 irreducible k-points): 4 s on 4 vCPUs (Intel Xeon).", "BoltzTraP2, band interpolation and search for valleys (18 atoms, 11 bands, 106 irreducible k-points): 2 s on 4 vCPUs (Intel Xeon).", "Together these used 2.1 vCPU-hours."]}}